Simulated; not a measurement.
{"formula": "SrAl2Sb2O7", "space_group": "R32", "property": "point defect", "of": {"defect": "Mg on Al's site"}, "method": {"name": "r²SCAN supercell at one k-point, searched from several starting structures in PBEsol, corrected for its size, and set against HSE06's band edges", "program": "VASP 6.6.1, with our DFT code for the band edges and the permittivity, and pydefect 0.10.1 for the correction", "known_error": "Twenty-four acceptors' levels were 0.26 eV from measured ones on average, and mostly too deep; formation energies were 0.5 eV off for Schottky and Frenkel pairs, nearly all in halides, and a like calculation of neutral oxygen vacancies was 0.8 eV off."}, "notes": ["Charges from +3 to −1 were calculated, in a supercell of 48 atoms whose images lie 9.9 Å apart. There, at one mean-value k-point, away from Γ, VASP relaxed 15 defect structures with PBEsol, and then, with r²SCAN, the best at each charge that the defect held. A relaxation stops, often at its first step in the second functional, once it is predicted to gain under 4 meV more in the first or 8 meV in the second, and that gain is counted. One that runs out of steps may have up to 50 meV left. The size correction (after Kumagai and Oba) uses a static permittivity of 6.0 to 8.8 by axis.", "Only the nearest neighbours are listed, so longer bonds may be left out.", "The remaining notes are on the crystal's structure and ground state.", "The gap in r²SCAN is typically 20 to 30% too narrow, by our tests."], "caution": "Some of these results are doubtful; see the notes after them.", "structure": {"cell": {"a": 5.36, "c": 23.355}, "sites": [["Sr", "3a", 0, 0, 0], ["Al", "6c", 0, 0, 0.4263], ["Sb", "6c", 0, 0, 0.2214], ["O", "3b", 0, 0, 0.5], ["O", "18f", -0.0002, 0.613, 0.0672]], "relaxed_in": "r²SCAN", "starting_structure": "a calculated one, made by putting other elements into a structure from the Materials Project or the Crystallography Open Database and relaxing it with the learned potential PET-OMat"}, "values": {"stable_charges": null, "transition_levels": null, "formation_energy_with_fermi_level_at_valence_band_top_eV": null, "formation_energy_with_fermi_level_in_mid_gap_eV": null}, "ground_state": {"method": "r²SCAN", "program": "our DFT code", "energy_above_hull_meV_per_atom": 25, "magnetic_order": "none"}, "notes_on_the_results": {"notes": ["The band edges are HSE06's, by our DFT code, 4.4 eV apart. Aligned by the mean electrostatic potential, HSE06's valence-band top lies 0.45 eV below r²SCAN's, and its conduction-band bottom 0.22 eV above r²SCAN's, whose gap is 3.71 eV with the supercell's settings. These values leave out spin–orbit coupling, which hardly changes the ground state's gap. Unless it is said below, a deep level stays put while those edges move, so its depth changes by that edge's shift.", "The defect's levels aren't settled, since at a charge of +3, +2 and +1 the whole cell rearranged. Started from the same rearrangement, the perfect supercell gains nothing that matters in PBEsol, so the rearrangement is the defect's own, and reaches too far for this cell.", "The study goes on without counting those runs of the defect, so none of the numbers below is settled. That leaves no calculated state at a charge of +3 and +2, though one there may be stable. It may lie far lower, so any formation energy below may be far too high, and any charge beyond those that were calculated is a guess. As the Fermi level rises through the gap, the defect's charge goes from 0 to −1. (0/−1) lies 1.67 eV above the valence-band top and 2.70 eV below the conduction-band bottom: its hole traps itself on and around one Sb (one with 3 O neighbours). That comes from the closed shell's own orbital, counted from the band edge, which avoids the self-interaction that spreads such a carrier. This level moves with that edge, so HSE06's shift is no part of its depth. In our tests a carrier that spreads this far over its neighbours came out 0.2 to 0.3 eV too deep in a cell of the usual size. A missing state could only deepen the acceptor level.", "At a charge of −1, it has 4 O at 1.88 to 1.93 Å, where Al had 4 O at 1.72 to 1.77 Å. At a charge of 0 the defect has the trapped hole. 32% of its orbital is on one Sb, with 51% in all on three O nearby. The Sb's 3 bonds to O, of 1.92 to 1.98 Å, change by between −0.04 and +0.01 Å. At one O, the angle between its two bonds closes from 173° to 137°. A bond forms between one O and one Sb, which close from 3.28 to 2.27 Å.", "Formation energy, not settled: 1.63 eV with the Fermi level in mid-gap (2.14 eV at the valence-band top and −0.56 eV at the conduction-band bottom), under the conditions of growth that favour the defect most, with chemical potentials, counted from the elements at 0 K, of −3.90 eV for Mg and −4.80 eV for Al, in equilibrium with solid SrAl₁₂O₁₉ from the Materials Project, solid SrSb₂O₄ (structure by analogy), solid MgAl₂O₄ from the Materials Project and solid Sr₂Sb₂O₇ from the Materials Project. Where the energy is below zero, the defect would form until it had moved the Fermi level. These energies put the crystal 25 meV per atom above its competing phases of other formulas, which is within the functional's error, so it is taken as level with them, which narrows the chemical potentials' range or fixes them.", "At a charge of 0 the defect can capture an electron from the conduction-band bottom, which frees 2.70 eV. Its luminescence isn't settled, since its levels aren't, so these numbers are only for information. The atoms then move, by 7.9 amu^½ Å in mass-weighted distance, and give 1.32 eV to phonons, so the emission peaks at 1.39 eV. Of that relaxation, 0.34 eV is the correction for the cell's size, mostly for the ions' polarisation beyond it. The motion and its forces are only those within the cell. By the forces that set off that motion, the phonons' mean energy is 49 meV, and so the Huang–Rhys factor is 27. That makes the band 0.60 eV wide at half its height in the cold, and 0.69 eV at 300 K. The two states' parabolas cross 0.36 eV up, which is the classical barrier to capture without light. Any error in HSE06's gap passes into these energies.", "At a charge of +3, +2 and +1 at least one starting structure didn't settle, or rearranged the whole cell, and is left out.", "These further numbers aren't settled. States at a charge of +3, +2 and +1 aren't counted, since the whole cell rearranged. If they are counted, then by r²SCAN's own states, at +3, +2, +1, 0 and −1, without the trapped one, (+3/+1) lies 0.12 eV above the valence-band top, (+1/−1) lies 1.66 eV above the valence-band top and the uncounted state at a charge of +2 misses being stable by 2.74 eV."]}, "run_times": {"this_property": ["Our DFT code, r²SCAN single point (12 atoms, 49 k-points): 4 s on 4 vCPUs (AMD EPYC).", "Our DFT code, HSE06 single point (12 atoms, 36 k-points): 21 s on 16 vCPUs (AMD EPYC).", "Our DFT code, r²SCAN single point with band energies (12 atoms, 108 k-points, bands at 4 k-points): 11 s on 4 vCPUs (AMD EPYC).", "Our DFT code, r²SCAN DFPT Γ-point phonons, permittivity and Born charges with their ground state (12 atoms, 49 k-points, further k-points of its own for the field's response): 29 s on 16 vCPUs (AMD EPYC).", "pydefect, finite-size charge corrections, 26 runs: 2 to 4 s each on 4 vCPUs, summing to 57 s.", "Its runs, timed or not, include those on the perfect crystal, and any on an element, but not those behind its hull of competing phases."]}}